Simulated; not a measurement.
{"material": "amorphous B₇₆N₂₄ at 2.393 g/cm³", "family": "covalent amorphous films", "design": {"base": "B", "second": "N", "second_percent": 24, "third": null, "third_percent": 0, "fourth": null, "fourth_percent": 0, "packing": 81}, "nominal_atomic_percent": {"B": 76.0, "N": 24.0}, "method": "One cell of this glass, which learned potentials quenched from the melt and DFT then relaxed. One cell's values scatter about the glass's. Springs hindered gas molecules from forming while it was hot, and where there is Si they also hinder any O from bonding to C or H. The density is an input. So fast a quench leaves far more dangling bonds than a real film has, and the composition may really crystallise or unmix. VASP then calculated the cells in r²SCAN+rVV10 at one k-point, without spin. A cell counts as relaxed if no force is over 0.15 eV/Å. A learned potential proposes how the ions follow a strain or a field, and directions in which it slides are pinned. That can leave one cell's modulus a fifth too high. The moduli are Voigt's averages, an upper bound. Neighbours are counted within 0.4 Å of the sum of their covalent radii but not across four-membered rings, and their means are over the atoms other than hydrogen. The mean bond length averages each kind of bond's median, and leaves out bonds to hydrogen. The formation energy is from the elements' crystals and molecules, whose runs had their own cutoff and k-meshes, with no correction. The electrons' responses are plain r²SCAN's. The spectrum is of independent electrons on a finer mesh, with the empty bands raised by HSE06's shift. The index is at 633 nm, from ε∞ in a finite field, with that spectrum's dispersion. A defect's absorption can pull a cell's index below √ε∞.", "check_against_measurements": {"summary": "Against measurements on deposited films, at their measured densities, this method's mean error, and its root-mean-square error in a change, were: Young's modulus 15% high and 31% (9 cases, and 4 with no value); index 31% high and 76% (10 cases, and 7 with no value); dielectric constant κ 4% low and 23% (13 cases, and 1 with no value). Over amorphous materials of all sorts, they were 1% high and 2% for 50 bond lengths, and 1% high and 13% for 53 coordination numbers. The index did no better than predicting no change. No formation energy or thermal conductivity was compared.", "properties": {"Young's modulus": {"bar": "missed, with an error in a change of 31%, against a bar of 22% and 143% for predicting no change", "least_change_taken_as_resolved": "37%"}, "dielectric constant κ": {"bar": "missed, with an error in a change of 23%, against a bar of 15% and 40% for predicting no change", "least_change_taken_as_resolved": "27%"}, "mean bond length": {"bar": "missed, with an error in a change of 2.7% among films, against a bar of 2% and 22% for predicting no change", "least_change_taken_as_resolved": "4%"}, "mean coordination number": {"bar": "missed, with an error in a change of 13% (15% among films), against a bar of 10% and 69% for predicting no change", "least_change_taken_as_resolved": "17%"}}, "failed": {"refractive index": "an error in a change of 76%, against a bar of 3.5% and 18% for predicting no change"}}, "atoms_in_the_cell": {"B": 76, "N": 24}, "density_g_per_cm3": 2.393, "youngs_modulus_gpa": 346.489, "mean_coordination": 4.74, "mean_bond_length_angstrom": 1.699, "formation_energy_ev_per_atom": -0.245, "pressure_gpa": -7.989, "bulk_modulus_gpa": 178.218, "shear_modulus_gpa": 147.321, "hse06_gap_between_levels_at_gamma_ev": 0.683, "failures": ["It gave no response to a field. The electrons didn't reach self-consistency."], "structure_from_the_learned_potential": {"cubic_cell_side_angstrom": 9.296, "positions_angstrom": {"B": [[7.313, 4.976, 5.08], [3.904, 0.451, 3.904], [8.277, 0.891, 5.759], [1.733, 4.65, 5.899], [2.116, 1.038, 3.893], [1.921, 5.149, 4.151], [2.402, 4.324, 1.348], [5.034, 3.627, 1.615], [0.647, 0.753, 6.173], [2.998, 9.067, 5.528], [5.701, 2.366, 5.693], [5.853, 5.953, 8.598], [5.12, 4.019, 6.142], [0.022, 4.956, 1.145], [3.373, 2.01, 7.631], [0.472, 8.212, 7.477], [0.589, 6.108, 6.281], [0.827, 3.223, 6.102], [6.88, 5.525, 1.233], [4.991, 1.494, 7.196], [8.293, 1.662, 3.999], [3.215, 1.854, 1.346], [3.609, 5.964, 3.806], [7.51, 0.109, 4.307], [4.761, 2.677, 8.529], [7.364, 2.296, 6.398], [3.41, 7.336, 2.83], [8.421, 6.272, 4.94], [7.009, 6.526, 7.547], [4.943, 6.237, 5.01], [8.172, 5.609, 6.6], [8.745, 7.388, 1.133], [8.891, 2.345, 5.433], [7.842, 8.508, 5.726], [0.977, 8.51, 4.005], [6.639, 8.11, 6.946], [0.746, 3.14, 7.82], [0.577, 6.698, 4.276], [5.722, 1.206, 0.882], [2.078, 2.579, 8.657], [3.62, 4.694, 6.848], [5.522, 3.555, 4.387], [8.101, 3.826, 6.16], [2.349, 3.295, 7.056], [5.334, 7.058, 7.331], [5.26, 9.034, 7.1], [3.944, 6.481, 6.641], [0.666, 2.466, 1.465], [6.236, 8.037, 1.029], [3.101, 5.901, 5.388], [3.873, 8.744, 1.249], [5.1, 4.275, 7.92], [0.498, 1.634, 3.143], [6.04, 8.643, 5.353], [1.842, 2.64, 3.191], [8.495, 7.824, 4.109], [3.62, 4.503, 2.967], [3.661, 0.384, 7.028], [7.27, 8.294, 2.886], [7.523, 3.127, 1.269], [2.23, 6.977, 4.132], [4.214, 6.069, 0.699], [1.823, 6.782, 1.047], [0.612, 1.506, 8.547], [8.114, 0.655, 1.004], [6.072, 2.935, 7.297], [3.589, 1.95, 3.106], [2.636, 7.479, 6.125], [4.789, 0.655, 5.478], [2.419, 0.753, 8.414], [5.616, 8.102, 3.315], [7.319, 3.02, 4.631], [1.286, 9.281, 1.336], [4.188, 5.818, 8.219], [8.172, 7.722, 7.406], [0.213, 4.564, 7.038]], "N": [[8.925, 3.545, 1.272], [0.829, 7.819, 1.039], [4.552, 3.292, 3.234], [7.113, 1.665, 1.052], [1.306, 7.297, 6.812], [4.206, 8.61, 2.874], [0.252, 1.068, 0.726], [1.214, 0.224, 2.878], [1.433, 5.392, 1.002], [2.12, 4.079, 3.088], [6.479, 4.127, 1.428], [5.834, 6.528, 0.854], [3.909, 4.713, 1.397], [5.302, 9.102, 0.755], [2.139, 2.891, 0.844], [0.962, 0.363, 7.638], [5.78, 4.962, 5.1], [3.287, 7.187, 1.274], [8.289, 5.991, 1.175], [5.558, 7.478, 4.594], [1.575, 0.277, 5.132], [2.73, 0.41, 0.742], [4.703, 2.307, 0.786], [7.706, 8.489, 1.276]]}}, "structure_relaxed_by_dft": {"cubic_cell_side_angstrom": 9.296, "positions_angstrom": {"B": [[7.354, 5.031, 5.124], [3.983, 0.451, 3.878], [8.352, 0.883, 5.805], [1.8, 4.67, 6.036], [2.052, 1.133, 3.837], [1.964, 5.185, 4.221], [2.448, 4.32, 1.079], [5.012, 3.619, 1.615], [0.718, 0.706, 6.158], [3.062, 9.069, 5.544], [5.706, 2.363, 5.727], [5.843, 5.996, 8.571], [5.141, 4.015, 6.136], [0.022, 4.93, 1.09], [3.349, 2.007, 7.595], [0.494, 8.195, 7.461], [0.603, 6.086, 6.423], [0.753, 3.318, 6.078], [6.881, 5.515, 1.233], [4.984, 1.52, 7.198], [8.261, 1.668, 3.983], [3.241, 1.829, 1.356], [3.599, 5.963, 3.824], [7.549, 0.131, 4.298], [4.68, 2.707, 8.541], [7.408, 2.326, 6.425], [3.406, 7.328, 2.861], [8.468, 6.281, 4.958], [6.973, 6.571, 7.539], [4.981, 6.227, 4.925], [8.215, 5.685, 6.651], [8.748, 7.374, 1.116], [8.878, 2.365, 5.423], [7.809, 8.53, 5.709], [1.04, 8.495, 3.959], [6.652, 8.158, 6.98], [0.721, 3.123, 7.85], [0.585, 6.725, 4.254], [5.714, 1.203, 0.86], [2.108, 2.539, 8.631], [3.608, 4.739, 6.858], [5.461, 3.536, 4.398], [8.187, 3.863, 6.082], [2.27, 3.228, 7.005], [5.273, 7.147, 7.339], [5.277, 9.043, 7.118], [3.922, 6.494, 6.645], [0.635, 2.46, 1.438], [6.24, 8.034, 1.004], [3.132, 5.796, 5.43], [3.875, 8.726, 1.242], [5.065, 4.284, 7.879], [0.447, 1.635, 3.104], [6.037, 8.663, 5.322], [1.747, 2.706, 3.287], [8.519, 7.877, 4.116], [3.504, 4.501, 2.975], [3.687, 0.355, 7.074], [7.34, 8.291, 2.883], [7.502, 3.12, 1.233], [2.206, 7.037, 4.1], [4.195, 6.073, 0.707], [1.827, 6.772, 1.021], [0.58, 1.475, 8.523], [8.108, 0.654, 0.978], [6.057, 2.926, 7.332], [3.57, 1.937, 3.103], [2.615, 7.457, 5.987], [4.762, 0.606, 5.493], [2.434, 0.709, 8.42], [5.672, 8.112, 3.316], [7.199, 2.908, 4.689], [1.287, 9.274, 1.318], [4.205, 5.83, 8.249], [8.201, 7.675, 7.301], [0.175, 4.555, 7.169]], "N": [[8.908, 3.531, 1.217], [0.835, 7.808, 1.026], [4.493, 3.305, 3.239], [7.102, 1.66, 1.027], [1.339, 7.295, 6.808], [4.225, 8.602, 2.883], [0.246, 1.052, 0.692], [1.214, 0.249, 2.857], [1.446, 5.362, 0.938], [2.042, 4.078, 3.268], [6.457, 4.124, 1.42], [5.839, 6.531, 0.869], [3.865, 4.691, 1.386], [5.297, 9.092, 0.739], [2.135, 2.864, 0.838], [0.995, 0.34, 7.634], [5.818, 4.96, 5.071], [3.28, 7.178, 1.293], [8.295, 5.973, 1.156], [5.614, 7.466, 4.592], [1.69, 0.348, 5.117], [2.733, 0.391, 0.729], [4.688, 2.303, 0.77], [7.71, 8.479, 1.268]]}}, "run_times": ["melt and quenches on learned NEPs in LAMMPS, and an anneal on PET-MAD-S 1.6, 6 runs (100 atoms): 3,019 to 3,455 s each on 4 vCPUs (Intel Xeon).", "r²SCAN+rVV10 relaxation in VASP, 5 runs (100 atoms): 280 to 943 s each on 16 vCPUs (AMD EPYC, Intel Xeon).", "r²SCAN response to a field in VASP, with no result: 4,166 s on 16 vCPUs (AMD EPYC).", "r²SCAN+rVV10 elastic constants in VASP, 4 runs (100 atoms): 737 to 1,116 s each on 16 vCPUs (AMD EPYC).", "HSE06 levels in VASP, 2 runs (100 atoms): 65 to 125 s each on 16 vCPUs (AMD EPYC).", "r²SCAN optical spectrum in VASP, 2 runs (100 atoms): 190 to 654 s each on 16 vCPUs (AMD EPYC, Intel Xeon).", "r²SCAN response to a field in VASP (100 atoms): 644 s on 16 vCPUs (Intel Xeon).", "r²SCAN+rVV10 force constants in VASP (100 atoms): 594 s on 16 vCPUs (AMD EPYC)."]}